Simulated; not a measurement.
{"formula": "Ba4ZnGa", "space_group": "P4/mmm", "property": "magnetic ground state among collinear orders", "method": {"name": "r²SCAN+rVV10", "program": "dft", "known_error": "On metals with no moment on V to Ni or in an f shell in our tests, it told rightly whether a magnet has a net moment or is an antiferromagnet in 4 of 7, gave moments to 7 of 18 that have no magnetic order, and made weak magnets' moments several times too large. Its competing phases and elements may have used any of our builds. Put on one zero, their energies agreed within 0.13 meV per atom in nine of ten, but about one magnetic run in fifty ended in another state."}, "notes": ["The moments are spins alone, and a site's is that within a sphere whose radius is about 0.4 of its atom's shortest bond."], "caution": "Some of these results are doubtful; see the notes after them.", "structure": {"cell": {"a": 4.111, "c": 15.169}, "sites": [["Ba", "2g", 0, 0, 0.3765], ["Ba", "2h", 0.5, 0.5, 0.125], ["Zn", "1a", 0, 0, 0], ["Ga", "1d", 0.5, 0.5, 0.5]], "relaxed_in": "r²SCAN+rVV10", "starting_structure": "a calculated one from the Alexandria database"}, "values": {"magnetic_order": "ferromagnetic", "kind_of_order_is_decided_in_this_method": false, "net_moment_μB_per_formula_unit": 0.24, "magnetisation_T": 0.011, "site_moments_μB": {"Zn": -0.06, "Ga": 0.08}, "spin_polarisation_at_fermi_level_percent": -8, "list_of_orders": [{"order": "parallel spins", "energy_meV_per_magnetic_atom": 0}, {"order": "spins opposed in all of the Ga–Ga pairs at 4.11 Å", "energy_meV_per_magnetic_atom": 3.5}, {"order": "no moments", "energy_meV_per_magnetic_atom": 4.6}]}, "ground_state": {"method": "r²SCAN+rVV10", "program": "dft", "energy_above_hull_meV_per_atom": 6}, "notes_on_the_results": {"notes": ["By their coarse meshes of k-points, the list's energies can be several meV off.", "The polarisation is averaged over about 0.1 eV, and is negative since it favours the minority spin.", "The magnetic order is undecided, since the lowest states are too close to rank with confidence. The values are for one of them. DFT often gives a metal weak moments that the real one lacks, so this one's may not be real.", "This is the lowest state found from seven collinear starts. The list's distances and energies, per Zn, are from rougher runs with fewer k-points, on the structure relaxed from parallel spins. Most of the moment lies outside the spheres of the atoms that count as magnetic, so these energies aren't couplings between those atoms' spins."]}}